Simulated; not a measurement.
{"formula": "Rb3La2NdTe6", "space_group": "C2/m", "property": "refractive index and optical absorption", "method": {"name": "r²SCAN+rVV10 by independent particles, moved to HSE06's gap, without excitons, local fields, phonons or spin–orbit coupling", "program": "our DFT code", "known_error": "We have no test with 4f electrons held in the core, and in our tests on 54 other crystals with direct gaps over 1.2 eV, it missed the refractive index measured below the gap by 3% on average."}, "notes": ["If p, d or f levels of Te form a band edge, spin–orbit coupling mixes them, which can brighten a weak or forbidden transition, though not one that parity forbids, and can shrink the spread between polarisations. The 4f electrons of Nd are held in the core, so every transition from or to them is missing, and the real crystal can absorb light below these onsets. r²SCAN+rVV10 misplaces the f levels of La, so the transitions from or to them are unreliable.", "Spin–orbit coupling, which is left out, may lower the onsets.", "The onsets share the error of HSE06's gap. In our tests on six semiconductors with 4f electrons in the core, HSE06's gap was narrower than the measured one, mostly an edge of absorption, by 0.35 eV on average and by up to 0.6.", "Coordinates of k are in the reciprocal axes of the conventional cell.", "The remaining notes are on the crystal's structure and ground state.", "Nd is calculated as trivalent, with its 4f electrons held in the core, so their moment and levels are left out. Its PAW file is pslibrary's, regenerated with an added f projector that was set by agreement with VASP.", "The ground state leaves out spin–orbit coupling, which may narrow its gap.", "The gap in r²SCAN+rVV10 is typically 20 to 30% too narrow, by our tests."], "values": {"refractive_index_at_long_wavelengths": 2.43, "electronic_permittivity": 5.91, "refractive_index_at_589_nm": 2.72, "refractive_index_at_589_nm_by_polarisation": {"perpendicular to the ab plane": 2.54, "along b": 2.81, "along a": 2.81}, "birefringence_at_long_wavelengths": 0.152, "birefringence_at_589_nm": 0.264, "abbe_number": null, "onset_of_direct_absorption_at_1_per_μm_eV": 2.71, "onset_above_band_gap_eV": 0.58, "onset_of_direct_absorption_at_10_per_μm_eV": 2.83, "direct_absorption_at_589_nm_per_μm": 0, "efficiency_of_an_ideal_solar_cell_0.5_μm_thick_by_direct_absorption_percent": 6.5}, "structure": {"cell": {"a": 8.101, "b": 14.031, "c": 8.85, "beta": 107.77}, "sites": [["Rb", "2a", 0, 0, 0], ["Rb", "4g", 0, 0.3323, 0], ["La", "4h", 0, 0.1665, 0.5], ["Nd", "2d", 0, 0.5, 0.5], ["Te", "4i", 0.2407, 0, 0.7097], ["Te", "8j", 0.2344, 0.3353, 0.7093]], "relaxed_in": "r²SCAN+rVV10", "starting_structure": "a calculated one from the Alexandria database"}, "ground_state": {"method": "r²SCAN+rVV10", "program": "our DFT code", "energy_above_hull_meV_per_atom": 0, "magnetic_order_without_4f_moments": "none"}, "notes_on_the_results": {"notes": ["Every transition is moved up by 0.37 eV, which makes the least direct gap 2.55 eV, as in HSE06. The band gap in HSE06 is 2.13 eV, and without phonons nothing is absorbed between the two.", "The transition across r²SCAN+rVV10's least direct gap, at a point near k = (0.03, 0.89, −0.03), is forbidden or nearly so: its Kane energy 2|p|²/m is under 0.01 eV. The first transition at that point whose mean Kane energy is 1 eV or more lies 0.24 eV higher.", "Some polarisation reaches 1 per μm at 2.71 eV, and at 2.80 eV all of them do, a spread of 0.09 eV. The first polarisation lies along a and the last perpendicular to the ab plane, 89° apart.", "Up to 10 eV, the mean ε₂, smoothed by 0.1 eV, has peaks of 9.3 at 3.2 eV and 8.8 at 5.7 eV.", "The mean index rises by 0.3808 from 656 to 486 nm, for an Abbe number of 4.5, which doesn't count, since the crystal absorbs at or near those wavelengths.", "Sunlight (AM1.5G) offers 11.9 mA/cm² above the band gap of 2.13 eV, of which a film 500 nm thick on a mirror, with no reflection at its front, absorbs 3.9 by direct transitions. With only the radiative loss of a perfect absorber with that gap, a film's efficiency would be 6.5%. With so indirect a gap a real film also absorbs with a phonon's help, as silicon does, and could be far more efficient."]}, "run_times": {"this_property": ["Our DFT code, HSE06 single point with band energies (12 atoms, 3×3×3 k-mesh, bands at 8 k-points): 7.5 min on 16 vCPUs (Intel Xeon).", "Our DFT code, r²SCAN+rVV10 single point with independent-particle optics (12 atoms, 36 k-points, 187 bands, k·p interpolation between the k-points): 3.7 min on 4 vCPUs (Intel Xeon).", "Our DFT code, r²SCAN+rVV10 single point with independent-particle optics (12 atoms, 36 k-points, 1 k-point for the optics, 56 empty bands): 89 s on 4 vCPUs (Intel Xeon).", "Together these used 2.3 vCPU-hours."]}}